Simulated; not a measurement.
{"formula": "C17H16OS", "space_group": "P-1", "property": "spin–orbit splittings at the band edges", "method": {"name": "r²SCAN with spin–orbit coupling", "program": "dft", "known_error": "In our tests on 11 semiconductors with no atom heavier than tellurium, r²SCAN's split-off energies were typically 5% under the measured ones (in Carrier and Wei, arXiv:cond-mat/0403409), while its gaps are usually too narrow, and its spin splittings have had only one test against measurement (Sakano et al., arXiv:1205.3005)."}, "notes": ["The bands, and so the gap, were made self-consistent with spin–orbit coupling, with no atom moved.", "The crystal has an inversion, which with time reversal keeps every level twofold, so no band's spins are split.", "Coordinates of k are in the reciprocal axes of the conventional cell.", "The remaining notes are on the crystal's structure and ground state.", "In a crystal of molecules, the gap in r²SCAN+rVV10 was typically 35 to 45% narrower than by G₀W₀ in our tests."], "structure": {"cell": {"a": 5.704, "b": 9.487, "c": 12.901, "alpha": 101.99, "beta": 94.59, "gamma": 105.69}, "sites": [["C", "2i", -0.0062, 0.4865, 0.3204], ["C", "2i", -0.0058, 0.9057, 0.7532], ["C", "2i", 0.0006, 0.2679, 0.9771], ["C", "2i", 0.0411, 0.3879, 0.0657], ["C", "2i", 0.053, 0.1106, 0.663], ["C", "2i", 0.0605, 0.6095, 0.4218], ["C", "2i", 0.0937, 0.4648, 0.7787], ["C", "2i", 0.1231, 0.3063, 0.5487], ["C", "2i", 0.1497, 0.5932, 0.8769], ["C", "2i", 0.1443, 0.0349, 0.7314], ["C", "2i", 0.1949, 0.945, 0.3815], ["C", "2i", 0.2327, 0.8346, 0.056], ["C", "2i", 0.2275, 0.2464, 0.6378], ["C", "2i", 0.2522, 0.1499, 0.2931], ["C", "2i", 0.3465, 0.0743, 0.3595], ["C", "2i", 0.383, 0.6964, 0.9106], ["C", "2i", 0.4244, 0.8158, 0.9998], ["H", "2i", 0.0529, 0.6292, 0.2086], ["H", "2i", 0.0394, 0.2148, 0.4779], ["H", "2i", 0.0695, 0.8482, 0.8059], ["H", "2i", 0.1541, 0.6069, 0.6667], ["H", "2i", 0.1552, 0.4477, 0.3072], ["H", "2i", 0.1503, 0.2568, 0.9323], ["H", "2i", 0.2213, 0.4704, 0.0889], ["H", "2i", 0.2641, 0.9279, 0.1254], ["H", "2i", 0.278, 0.3859, 0.5265], ["H", "2i", 0.2709, 0.8902, 0.4358], ["H", "2i", 0.3362, 0.0783, 0.7674], ["H", "2i", 0.3699, 0.2527, 0.2789], ["H", "2i", 0.3895, 0.2154, 0.6129], ["H", "2i", 0.3929, 0.1053, 0.9752], ["H", "2i", 0.5349, 0.6832, 0.8681], ["H", "2i", 0.5375, 0.1186, 0.396], ["O", "2i", 0.254, 0.6359, 0.4803], ["S", "2i", 0.3616, 0.3984, 0.7581]], "relaxed_in": "r²SCAN+rVV10", "starting_structure": "a measured one from the Crystallography Open Database"}, "values": {"r²SCAN_gap_without_the_coupling_eV": 3.48, "r²SCAN_gap_with_the_coupling_eV": 3.48, "valence_top_at": "near k = (−0.51, 0.14, 0.22)", "conduction_bottom_at": "zone-boundary point k = (0.5, −0.5, 0)", "valence_spin_splitting_meV": 0, "valence_spin_splitting_coefficient_α_eV_Å": 0, "conduction_spin_splitting_meV": 0, "conduction_spin_splitting_coefficient_α_eV_Å": 0}, "ground_state": {"method": "r²SCAN+rVV10", "program": "dft", "energy_above_hull_meV_per_atom": 154, "magnetic_order": "none"}, "notes_on_the_results": {"notes": ["Without the coupling, neither edge is a threefold level that lies clear of the other bands, so no split-off energy is given.", "The remaining notes are on the crystal's structure and ground state.", "Its volume ends 7% smaller than in the measured structure from which it began. The calculation leaves out thermal and zero-point expansion."]}, "run_times": {"this_property": ["r²SCAN single point, 2 runs (70 atoms): 23 s (16 k-points) and 69 s (80 k-points) on 16 vCPUs (Intel Xeon).", "r²SCAN single point with band energies, 2 runs (70 atoms, 16 k-points): 35 s (bands at 54 k-points) and 42 s (bands at 24 k-points) on 16 vCPUs (Intel Xeon).", "r²SCAN+SOC single point with band energies (70 atoms, 16 k-points, with a search for the band edges over many further k-points): 47 s on 16 vCPUs (Intel Xeon).", "Together these used 58 vCPU-minutes."]}}